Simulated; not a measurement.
{"subject": "Diffusion of S in place of Co, with one Co vacancy, along the coincidence interface of Si-terminated CoSi2(111) with two sheets of graphene", "series": ["Vacancies, alone or with a guest, diffusing along the coincidence interface of Si-terminated CoSi2(111) with two sheets of graphene, in which the moving element changes", "Diffusion of S in place of Co, with one Co vacancy, along interfaces of CoSi2 (fluorite), in which the liner or cap changes"], "method": "Plane-wave PAW r²SCAN+rVV10, at a cutoff of 510 eV, with no spin–orbit coupling, zero-point energy, tunnelling or entropy. The periodic cell has 192 sites and one defect, 11.3 Å from its images. Its size is fixed, as are the atoms at its second interface, 13.9 Å away through the CoSi2 and 6.7 Å on the other side. The sheets were kept from sliding as a whole. The perfect crystal's cell has 96 sites, and meshes that are about as dense. The perfect crystal's lowest form was also relaxed in r²SCAN in a cell of 324 sites. That changes its lowest energy by -0.14 eV in r²SCAN, and the segregation energies count from there. r²SCAN+rVV10, rev-vdW-DF2 and RPBE+D4 take r²SCAN's change. The perfect crystal's barriers are still the smaller cell's. A learned potential proposed the defect's forms and the hops between them, some of several atoms at once, from 4.5 Å into the CoSi2, where heights are negative, to 1.0 Å beyond the interface. The guest wasn't tried on the sites of the C or inside that, where it may lie lower. An optimiser of ours then relaxed on r²SCAN+rVV10's forces the forms that might be lowest, and the forms and saddles of the lowest routes, aiming at 0.03 eV/Å, on 4 k-points and with a Gaussian smearing of 0.25 eV. Those runs had no spin. It passed by those of the host's hops that the potential, corrected by the case's DFT results, put about 0.3 eV or more under their route's top. For some lesser hop it found only a path that stays under the route's top, and no saddle. Hops in which atoms pass from site to site in a ring round the cell, or that take an antisite about half its width from the rest of the defect, were left out. Each relaxed hop was traced from end to end, in steps that move no atom by more than about 1 Å, so a short one may have no points but its ends and its top. No frequencies were calculated. Each energy is a single point on 27 k-points, with a search for lower electronic states, extrapolated from a smearing of 0.15 eV. There the program solves a few k-points and interpolates to the rest, and the search's trials take a coarser mesh. The other methods are such single points on r²SCAN+rVV10's deciding structures, on 27 k-points, scaled to their own volume of CoSi2: rev-vdW-DF2 (390 eV, lengths × 1.0081) and RPBE+D4 (390 eV, lengths × 0.994). Lengths, charges and moments are r²SCAN+rVV10's. A route is a chain of hops that carries S on without end, at least partly along the named direction, and its migration barrier is its highest point over that defect's lowest form. A guest and its vacancy or extra atom travel together, within about half the cell's width, so routes on which they part are left out. Of the host's atoms only Co was sent from site to site, so forms and routes with antisites weren't sought, though any that turned up count. They could raise or lower the barrier. Each migration barrier counts from the lowest state in its own cell, so where the interface binds the mover it can have a higher one than the crystal and still carry more.", "known_errors": "In random cases without a gap, a second search, twice as hard and on another potential, changed the easiest direction's value by 0.03 eV on average (2% of the mean value), and by over 0.1 eV in 4 of 32, and the other direction's by 0.02 eV on average (1% of the mean value), and by over 0.1 eV in 3 of 32. In tests, mostly of metals' grain boundaries, a new search in a cell of about twice the area changed the easiest direction's value by 0.15 eV on average (8% of the mean value), and by over 0.1 eV in 7 of 12, and the other direction's by 0.13 eV on average (6% of the mean value), and by over 0.1 eV in 3 of 11. One ordered boundary or interface at 0 K isn't a real one, which is more disordered and has many routes. ", "lab_check": "This sort missed its lab check, of activation energies along wires' interfaces. Differences between liners or caps were off by 0.39 eV, or 128% of their measured size. Real liners and caps are often amorphous, and ours are crystals.", "clean_interface": {"method": "r²SCAN+rVV10", "surface_cells_of_wire_and_partner": [3, 7], "angle_between_their_shortest_lattice_vectors_deg": 10.9, "wire_strain_percent": 0, "partner_principal_strains_percent": [0.1, 0.1], "wire_thickness_A": 13.9, "partner_thickness_A": 6.7, "wire_atoms_in_a_full_layer": 27, "wire_atoms_added_at_the_interface": 0, "wires_outer_layers": [{"atoms": 27, "spacing_from_the_partners_first_layer_A": 4.1}], "pairs_across_the_interface": {"Co-C": {"shortest_A": 4.15}, "Si-C": {"shortest_A": 3.4}}, "a_layer_of_the_wire": "It has 3 planes, over which its values are means. The outermost plane is 3.41 Å from the partner's first layer.", "work_of_separation_J_m2": 0.4, "work_of_parting_one_layer_within_the_wire_J_m2": 3.67, "found_by": "learned potentials' searches over translations and the number of the wire's formula units, with the lowest forms relaxed in r²SCAN+rVV10. The orientation and termination were chosen, and the interface was kept sharp."}, "doubts": ["Some of these results are doubtful; see the notes after them."], "in_the_perfect_crystal": [{"defect": "S in place of Co, with one Co vacancy", "searched": {"PET-MAD": {"starts": 108, "forms": 43, "paths": 257}, "r²SCAN+rVV10": {"forms": 7, "paths": 4, "further_tops_looked_at": 1}}, "forms": [{"form": "A", "S": {"neighbours_A": {"Si": [2.38, 2.38, 2.48, 2.48, 2.48, 2.48, 2.67, 2.68]}, "next_atom_beyond_those_A": 3.6, "Voronoi_volume_A3": 13.6, "from_the_nearest_Co_site_A": 0.2, "Bader_charge_e": -1.48}, "emptiest_Co_site_before_it_was_emptied": {"neighbours_A": {"Si": [2.3, 2.3, 2.3, 2.3, 2.3, 2.3, 2.3, 2.3]}, "next_atom_beyond_those_A": 3.75, "Voronoi_volume_A3": 10.5}, "nearest_atom_to_that_site_now_A": 1.99, "S_to_that_A": 3.96, "over_the_lowest_form_eV": {"r²SCAN+rVV10": 0.0}}, {"form": "B", "S": {"neighbours_A": {"Co": [2.27, 2.27], "Si": [2.39, 2.4, 2.62, 2.72]}, "next_atom_beyond_those_A": 2.92, "Voronoi_volume_A3": 15.6, "from_the_nearest_Co_site_A": 1.79, "Bader_charge_e": -0.96}, "antisites": ["S on Si, 2.3 Å from the empty site", "Si on Co, 3.8 Å from the empty site"], "element_of_the_empty_site": "Co", "emptiest_Co_site_before_it_was_emptied": {"neighbours_A": {"Si": [2.3, 2.3, 2.3, 2.3, 2.3, 2.3, 2.3, 2.3]}, "next_atom_beyond_those_A": 3.75, "Voronoi_volume_A3": 10.5}, "nearest_atom_to_that_site_now_A": 0.05, "S_to_that_A": 2.72, "host_atoms_well_off_their_sites": 1, "over_the_lowest_form_eV": {"r²SCAN+rVV10": 0.59}}, {"form": "C", "S": {"neighbours_A": {"Co": [2.18], "Si": [2.39, 2.42, 2.43, 2.46, 2.48, 2.5, 2.64]}, "next_atom_beyond_those_A": 3.64, "Voronoi_volume_A3": 12.5, "from_the_nearest_Co_site_A": 0.07, "Bader_charge_e": -1.44}, "antisites": ["Co on Si, 2.3 Å from the empty site", "Si on Co, 3.8 Å from the empty site"], "element_of_the_empty_site": "Co", "emptiest_Co_site_before_it_was_emptied": {"neighbours_A": {"Si": [2.3, 2.3, 2.3, 2.3, 2.3, 2.3, 2.3, 2.3]}, "next_atom_beyond_those_A": 3.75, "Voronoi_volume_A3": 10.5}, "nearest_atom_to_that_site_now_A": 0.11, "S_to_that_A": 3.71, "host_atoms_well_off_their_sites": 2, "over_the_lowest_form_eV": {"r²SCAN+rVV10": 2.03}}], "main_hops": [{"hop": 1, "between_forms": ["B", "C"], "atoms_that_move_A": [["Co", 2.06], ["S", 1.73]], "S_at_the_top": {"neighbours_A": {"Co": [2.27], "Si": [2.37, 2.37, 2.38, 2.56, 2.61, 2.67, 2.82]}, "next_atom_beyond_those_A": 3.33, "Voronoi_volume_A3": 13.6, "Bader_charge_e": -1.33}, "top_over_its_two_ends_eV": {"r²SCAN+rVV10": [1.83, 0.4]}, "top_over_the_lowest_form_eV": {"r²SCAN+rVV10": 2.42}}, {"hop": 2, "between_forms": ["C", "C"], "atoms_that_move_A": [["Si", 1.81], ["Si", 1.81]], "Si_at_the_top": {"neighbours_A": {"Co": [2.21], "Si": [2.32, 2.33, 2.47, 2.5, 2.62, 2.74]}, "next_atom_beyond_those_A": 2.99, "Voronoi_volume_A3": 13.9, "Bader_charge_e": -0.14}, "top_over_its_two_ends_eV": {"r²SCAN+rVV10": [0.4, 0.4]}, "top_over_the_lowest_form_eV": {"r²SCAN+rVV10": 2.43}}], "lowest_route_in_any_direction": {"hops_in_a_repeat": 15, "repeat_A": 3.75, "highest_hop": 2, "migration_barrier_eV": {"r²SCAN+rVV10": 2.43, "rev-vdW-DF2": 2.23, "RPBE+D4": 2.42}}}], "at_the_interface": [{"defect": "S in place of Co, with one Co vacancy", "searched": {"PET-MAD": {"starts": 256, "forms": 229, "paths": 508}, "r²SCAN+rVV10": {"forms": 55, "paths": 24, "further_tops_looked_at": 33}}, "forms": [{"form": "A", "S": {"height_A": -1.67, "neighbours_A": {"Co": [2.17, 2.23], "Si": [2.45, 2.68, 2.71]}, "next_atom_beyond_those_A": 3.59, "Voronoi_volume_A3": 21.0, "from_the_nearest_Co_site_A": 2.17, "Bader_charge_e": -0.74}, "antisites": ["S on Si, 2.3 Å from the empty site", "Si on Co, 3.8 Å from the empty site"], "element_of_the_empty_site": "Co", "emptiest_Co_site_before_it_was_emptied": {"height_A": -2.36, "neighbours_A": {"Si": [2.26, 2.26, 2.27, 2.28, 2.3, 2.3, 2.3]}, "next_atom_beyond_those_A": 3.75, "Voronoi_volume_A3": 12.6}, "nearest_atom_to_that_site_now_A": 0.51, "S_to_that_A": 4.5, "host_atoms_well_off_their_sites": 1, "over_the_lowest_form_eV": {"r²SCAN+rVV10": 0.0}}, {"form": "B", "S": {"height_A": -1.75, "neighbours_A": {"Si": [2.24, 2.42], "Co": [2.28]}, "next_atom_beyond_those_A": 2.86, "Voronoi_volume_A3": 21.5, "from_the_nearest_Co_site_A": 1.7, "Bader_charge_e": -1.03}, "antisites": ["S on Si, 2.3 Å from the empty site", "Si on Co, 3.8 Å from the empty site"], "element_of_the_empty_site": "Co", "emptiest_Co_site_before_it_was_emptied": {"height_A": -2.36, "neighbours_A": {"Si": [2.26, 2.26, 2.27, 2.28, 2.3, 2.3, 2.3]}, "next_atom_beyond_those_A": 3.75, "Voronoi_volume_A3": 12.6}, "nearest_atom_to_that_site_now_A": 0.35, "S_to_that_A": 2.78, "host_atoms_well_off_their_sites": 1, "over_the_lowest_form_eV": {"r²SCAN+rVV10": 0.04}}, {"form": "C", "S": {"height_A": -1.75, "neighbours_A": {"Si": [2.25, 2.42], "Co": [2.28]}, "next_atom_beyond_those_A": 2.85, "Voronoi_volume_A3": 21.4, "from_the_nearest_Co_site_A": 1.71, "Bader_charge_e": -1.03}, "antisites": ["S on Si, 2.3 Å from the empty site", "Si on Co, 3.8 Å from the empty site"], "element_of_the_empty_site": "Co", "emptiest_Co_site_before_it_was_emptied": {"height_A": -2.36, "neighbours_A": {"Si": [2.26, 2.26, 2.27, 2.28, 2.3, 2.3, 2.3]}, "next_atom_beyond_those_A": 3.75, "Voronoi_volume_A3": 12.6}, "nearest_atom_to_that_site_now_A": 0.34, "S_to_that_A": 2.77, "host_atoms_well_off_their_sites": 1, "over_the_lowest_form_eV": {"r²SCAN+rVV10": 0.06}}, {"form": "D", "S": {"height_A": -0.85, "neighbours_A": {"Si": [2.26, 2.3, 2.3]}, "next_atom_beyond_those_A": 2.88, "Voronoi_volume_A3": 18.5, "from_the_nearest_Co_site_A": 1.51, "Bader_charge_e": -1.3}, "emptiest_Co_site_before_it_was_emptied": {"height_A": -2.36, "neighbours_A": {"Si": [2.26, 2.26, 2.27, 2.28, 2.3, 2.3, 2.3]}, "next_atom_beyond_those_A": 3.75, "Voronoi_volume_A3": 12.6}, "nearest_atom_to_that_site_now_A": 2.17, "S_to_that_A": 4.14, "over_the_lowest_form_eV": {"r²SCAN+rVV10": 0.37}}, {"form": "E", "S": {"height_A": -1.5, "neighbours_A": {"Co": [2.19, 2.22], "Si": [2.23]}, "next_atom_beyond_those_A": 2.69, "Voronoi_volume_A3": 19.6, "from_the_nearest_Co_site_A": 2.2, "Bader_charge_e": -0.9}, "antisites": ["S on Si, 2.6 Å from the empty site", "Si on Co, 2.3 Å from the empty site", "Si on Co, 2.3 Å from the empty site"], "element_of_the_empty_site": "Si", "emptiest_Co_site_before_it_was_emptied": {"height_A": -2.36, "neighbours_A": {"Si": [2.26, 2.26, 2.27, 2.28, 2.3, 2.3, 2.3]}, "next_atom_beyond_those_A": 3.75, "Voronoi_volume_A3": 12.6}, "nearest_atom_to_that_site_now_A": 0.27, "S_to_that_A": 4.41, "host_atoms_well_off_their_sites": 2, "over_the_lowest_form_eV": {"r²SCAN+rVV10": 0.5}}, {"form": "F", "S": {"height_A": -1.6, "neighbours_A": {"Co": [2.22, 2.27], "Si": [2.25]}, "next_atom_beyond_those_A": 2.8, "Voronoi_volume_A3": 22.6, "from_the_nearest_Co_site_A": 2.0, "Bader_charge_e": -0.87}, "antisites": ["S on Si, 2.3 Å from the empty site"], "atoms_between_sites": ["Co", "Si"], "element_of_the_empty_site": "Co", "emptiest_Co_site_before_it_was_emptied": {"height_A": -2.36, "neighbours_A": {"Si": [2.26, 2.26, 2.27, 2.28, 2.3, 2.3, 2.3]}, "next_atom_beyond_those_A": 3.75, "Voronoi_volume_A3": 12.6}, "nearest_atom_to_that_site_now_A": 0.98, "S_to_that_A": 4.54, "host_atoms_well_off_their_sites": 2, "over_the_lowest_form_eV": {"r²SCAN+rVV10": 1.34}}], "main_hops": [{"hop": 1, "between_forms": ["E", "D"], "atoms_that_move_A": [["S", 2.36], ["Si", 2.12], ["Si", 2.05]], "S_at_the_top": {"height_A": -1.11, "neighbours_A": {"Si": [2.11, 2.51], "Co": [2.26]}, "next_atom_beyond_those_A": 2.95, "Voronoi_volume_A3": 20.6, "Bader_charge_e": -1.06}, "top_over_its_two_ends_eV": {"r²SCAN+rVV10": [1.75, 1.88]}, "top_over_the_lowest_form_eV": {"r²SCAN+rVV10": 2.25}}, {"hop": 2, "between_forms": ["one that isn't listed", "one that isn't listed"], "atoms_that_move_A": [["Co", 2.35]], "Co_at_the_top": {"height_A": -3.14, "neighbours_A": {"Si": [2.16, 2.19, 2.23], "S": [2.17]}, "next_atom_beyond_those_A": 2.71, "Voronoi_volume_A3": 14.0, "Bader_charge_e": -0.17, "moment_muB": 1.05}, "top_over_the_lowest_form_eV": {"r²SCAN+rVV10": 2.31}}, {"hop": 3, "between_forms": ["F", "A"], "atoms_that_move_A": [["Co", 2.35]], "Co_at_the_top": {"height_A": -3.14, "neighbours_A": {"Si": [2.16, 2.19, 2.23], "S": [2.17]}, "next_atom_beyond_those_A": 2.71, "Voronoi_volume_A3": 14.1, "Bader_charge_e": -0.17, "moment_muB": 1.06}, "top_over_its_two_ends_eV": {"r²SCAN+rVV10": [0.96, 2.31]}, "top_over_the_lowest_form_eV": {"r²SCAN+rVV10": 2.31}}], "lowest_route_along_[-101]": {"hops_in_a_repeat": 32, "repeat_A": {"[-101]": 5.63, "[1-21]": 3.25}, "highest_hop": 3, "migration_barrier_eV": {"r²SCAN+rVV10": 2.31, "rev-vdW-DF2": 2.02, "RPBE+D4": 2.28}}, "lowest_route_along_[1-21]": {"hops_in_a_repeat": 32, "repeat_A": {"[-101]": 5.63, "[1-21]": 3.25}, "highest_hop": 3, "migration_barrier_eV": {"r²SCAN+rVV10": 2.31, "rev-vdW-DF2": 2.02, "RPBE+D4": 2.28}}}], "result": {"in the perfect crystal": {"migration_barrier_eV": {"r²SCAN+rVV10": 2.43, "rev-vdW-DF2": 2.23, "RPBE+D4": 2.42}}, "along [-101]": {"migration_barrier_eV": {"r²SCAN+rVV10": 2.31, "rev-vdW-DF2": 2.02, "RPBE+D4": 2.28}}, "along [1-21]": {"migration_barrier_eV": {"r²SCAN+rVV10": 2.31, "rev-vdW-DF2": 2.02, "RPBE+D4": 2.28}}, "segregation_energy_eV_negative_if_bound": {"r²SCAN+rVV10": -2.39, "rev-vdW-DF2": -2.02, "RPBE+D4": -2.57}, "easiest_top_over_the_lowest_state_in_the_perfect_crystal_eV": {"r²SCAN+rVV10": -0.08, "rev-vdW-DF2": 0.0, "RPBE+D4": -0.3}, "easiest_direction_less_the_perfect_crystal_eV": {"r²SCAN+rVV10": -0.12, "rev-vdW-DF2": -0.21, "RPBE+D4": -0.15}, "agreement": "The methods agree on the sign. In r²SCAN+rVV10, rev-vdW-DF2 and RPBE+D4 the migration barrier is lower along the interface. They span 0.09 eV, or 43% of the largest.", "with_the_segregation_energy_counted": {"about": "That difference plus the segregation energy is the change in the activation energy of the flux that this defect carries, while it's dilute and in equilibrium with the perfect crystal. A strongly bound one soon fills its sites, and then gains less. Another defect may carry more.", "easiest_direction_less_the_perfect_crystal_eV": {"r²SCAN+rVV10": -2.51, "rev-vdW-DF2": -2.24, "RPBE+D4": -2.72}, "agreement": "The methods agree on the sign. In r²SCAN+rVV10, rev-vdW-DF2 and RPBE+D4 that flux has a lower activation energy along the interface. They span 0.48 eV, or 18% of the largest."}, "log10_rates": {"about": "The common logarithm of (kT/h) exp(−E/kT), per second, with that migration barrier as E. The prefactor is assumed, and entropies and correlation are left out, so it may be off by a few powers of ten. It's for a defect that is already there.", "at_100_C": {"easiest direction": {"r²SCAN+rVV10": -18.3, "rev-vdW-DF2": -14.4, "RPBE+D4": -17.9, "spread": 3.9}, "perfect crystal": {"r²SCAN+rVV10": -19.9, "rev-vdW-DF2": -17.2, "RPBE+D4": -19.8, "spread": 2.7}}, "at_400_C": {"easiest direction": {"r²SCAN+rVV10": -4.1, "rev-vdW-DF2": -2.0, "RPBE+D4": -3.9, "spread": 2.1}, "perfect crystal": {"r²SCAN+rVV10": -5.0, "rev-vdW-DF2": -3.5, "RPBE+D4": -5.0, "spread": 1.5}}}}, "structures": {"of": "S in place of Co, with one Co vacancy, at the interface, relaxed in r²SCAN+rVV10", "cell_A": [[5.6295, 9.7506, 0.0], [-11.259, 0.0, 0.0], [0.0, 0.0, 20.6422]], "interface_at_z_A": 10.32, "symbols": "Si Si Si Si Si Si C C C C C C C C C C C C C C Si Si Si Si Si Si C C C C C C C C C C C C C C Si Si Si Si Si Si C C C C C C C C C C C C C C Co Co Co Co Co Co Co Co Co Si Si Si Si Si Si Si Si Si Si Si Si Si Si Si Si Si Si C C C C C C C C C C C C C C Si Si Si Si Si Si Si Si Si Si Si Si Si Si Si Si Si Si C C C C C C C C C C C C C C Si Si Si Si Si Si Si Si Si Si Si Si Si Si Si Si Si Si C C C C C C C C C C C C C C Co Co Co Co Co Co Co Co Co Co Co Co Co Co Co Co Co Co Co Co Co Co Co Co Co S", "lowest_form_A": [[-3.5, 3.55, 18.77], [-5.38, 6.8, 18.77], [-1.63, 6.8, 18.77], [-5.38, 4.63, 20.19], [-1.63, 4.63, 20.19], [-3.5, 7.88, 20.19], [-1.63, 4.63, 15.36], [-1.89, 3.24, 15.36], [-4.04, 5.1, 15.36], [-4.31, 3.7, 15.36], [-3.24, 2.78, 15.37], [-3.5, 7.88, 15.37], [-0.82, 2.31, 15.36], [-1.09, 0.92, 15.36], [-0.02, 6.49, 15.36], [-0.29, 5.1, 15.36], [-4.84, 7.42, 15.37], [-5.11, 6.02, 15.36], [-2.43, 6.95, 15.37], [-2.7, 5.56, 15.36], [2.12, 0.3, 18.77], [0.25, 3.55, 18.77], [4.0, 3.55, 18.77], [0.25, 1.38, 20.19], [4.0, 1.38, 20.19], [2.13, 4.63, 20.19], [4.0, 1.38, 15.36], [3.74, -0.01, 15.36], [1.59, 1.85, 15.36], [1.32, 0.45, 15.36], [2.39, -0.48, 15.37], [2.13, 4.63, 15.37], [4.81, -0.94, 15.36], [4.54, -2.33, 15.36], [5.61, 3.24, 15.36], [5.34, 1.85, 15.36], [0.79, 4.17, 15.37], [0.52, 2.78, 15.36], [3.2, 3.7, 15.37], [2.93, 2.31, 15.36], [2.12, 6.8, 18.77], [0.25, 10.05, 18.77], [4.0, 10.05, 18.77], [0.25, 7.88, 20.19], [4.0, 7.88, 20.19], [2.13, 11.13, 20.19], [4.0, 7.88, 15.36], [3.74, 6.49, 15.36], [1.59, 8.35, 15.36], [1.32, 6.95, 15.36], [2.39, 6.02, 15.37], [2.13, 11.13, 15.37], [4.81, 5.56, 15.36], [4.54, 4.17, 15.36], [5.61, 9.74, 15.36], [5.34, 8.35, 15.36], [0.79, 10.67, 15.37], [0.52, 9.28, 15.36], [3.2, 10.2, 15.37], [2.93, 8.81, 15.36], [-5.38, 8.97, 19.42], [-1.63, 2.47, 19.42], [-3.5, 5.71, 19.42], [0.25, 5.72, 19.42], [4.0, -0.78, 19.42], [2.13, 2.46, 19.42], [0.25, 12.22, 19.42], [4.0, 5.72, 19.42], [2.13, 8.96, 19.42], [-1.63, 2.47, 1.07], [-3.51, 5.72, 1.06], [-5.38, 8.96, 1.06], [-3.5, 3.55, 2.59], [-5.38, 6.79, 2.65], [-1.64, 6.8, 2.62], [-5.38, 4.62, 4.11], [-1.63, 4.64, 4.13], [-3.54, 7.88, 4.12], [-1.62, 2.43, 5.63], [-3.49, 5.68, 5.65], [-5.37, 8.95, 5.65], [-3.45, 3.54, 7.15], [-7.37, 5.7, 8.46], [-1.75, 6.79, 7.2], [-5.24, 4.67, 8.6], [-1.63, 4.55, 8.59], [-5.36, 6.7, 7.24], [-1.62, 4.63, 12.0], [-2.96, 4.17, 12.0], [-4.03, 5.1, 12.01], [-5.37, 4.63, 12.02], [-3.23, 2.78, 12.0], [-4.57, 8.81, 12.0], [-0.82, 2.31, 12.01], [-2.15, 1.85, 12.01], [-0.01, 6.49, 12.02], [-1.35, 6.03, 12.01], [-4.84, 7.42, 12.0], [-0.55, 3.7, 12.01], [-2.42, 6.96, 12.0], [-3.76, 6.49, 12.0], [3.99, -0.79, 1.07], [2.13, 2.47, 1.07], [0.25, 5.71, 1.07], [2.12, 0.29, 2.59], [0.25, 3.55, 2.58], [4.0, 3.55, 2.61], [0.25, 1.38, 4.14], [4.0, 1.4, 4.15], [2.11, 4.62, 4.11], [4.01, -0.76, 5.65], [2.11, 2.47, 5.65], [0.21, 5.72, 5.66], [2.13, 0.37, 7.16], [0.21, 3.53, 7.16], [4.0, 3.53, 7.2], [0.25, 1.35, 8.56], [4.04, 1.4, 8.56], [1.84, 4.56, 8.75], [4.01, 1.38, 12.0], [2.67, 0.92, 12.0], [1.6, 1.85, 12.01], [0.26, 1.38, 12.01], [2.4, -0.47, 12.0], [1.06, 5.56, 12.02], [4.81, -0.94, 12.01], [3.47, -1.4, 12.0], [5.62, 3.24, 12.02], [4.28, 2.78, 12.01], [0.79, 4.17, 12.02], [5.08, 0.46, 12.0], [3.21, 3.7, 12.02], [1.87, 3.24, 12.02], [4.0, 5.71, 1.06], [2.13, 8.96, 1.07], [0.25, 12.22, 1.07], [2.12, 6.79, 2.61], [0.25, 10.05, 2.58], [4.0, 10.04, 2.58], [0.23, 7.87, 4.17], [4.01, 7.86, 4.14], [2.14, 11.13, 4.14], [3.97, 5.71, 5.66], [2.12, 8.96, 5.64], [0.25, 12.2, 5.64], [2.01, 6.8, 7.19], [0.26, 10.07, 7.18], [4.06, 10.01, 7.16], [0.24, 7.95, 8.55], [4.03, 8.06, 8.71], [2.12, 11.09, 8.56], [4.01, 7.88, 12.01], [2.67, 7.42, 12.02], [1.6, 8.35, 12.02], [0.26, 7.88, 12.02], [2.4, 6.03, 12.02], [1.06, 12.06, 12.01], [4.81, 5.56, 12.02], [3.47, 5.1, 12.02], [5.62, 9.74, 12.01], [4.28, 9.28, 12.01], [0.79, 10.67, 12.01], [5.08, 6.96, 12.01], [3.21, 10.21, 12.01], [1.87, 9.74, 12.01], [-3.52, 7.87, 1.85], [-5.38, 4.63, 1.84], [-1.63, 4.64, 1.84], [-1.68, 6.81, 4.94], [-3.5, 3.55, 4.9], [-5.39, 6.75, 5.0], [-1.63, 2.42, 7.93], [-5.27, 8.85, 7.94], [2.13, 4.63, 1.83], [0.25, 1.38, 1.84], [4.0, 1.39, 1.85], [3.99, 3.58, 4.94], [2.12, 0.3, 4.9], [0.25, 3.55, 4.89], [0.11, 5.76, 7.97], [3.98, -0.75, 7.94], [2.13, 2.5, 7.97], [2.13, 11.13, 1.84], [0.24, 7.87, 1.86], [4.01, 7.87, 1.85], [4.02, 10.02, 4.88], [2.13, 6.77, 4.93], [0.25, 10.05, 4.88], [0.28, 12.29, 7.93], [2.15, 8.94, 7.93], [-3.38, 7.9, 8.65]], "top_of_the_easiest_route_A": [[-3.5, 3.55, 18.77], [-5.38, 6.8, 18.77], [-1.63, 6.8, 18.77], [-5.38, 4.63, 20.19], [-1.63, 4.63, 20.19], [-3.5, 7.88, 20.19], [-1.63, 4.63, 15.36], [-1.89, 3.24, 15.36], [-4.04, 5.1, 15.36], [-4.31, 3.7, 15.36], [-3.24, 2.78, 15.37], [-3.5, 7.88, 15.37], [-0.82, 2.31, 15.36], [-1.09, 0.92, 15.36], [-0.02, 6.49, 15.36], [-0.29, 5.1, 15.36], [-4.84, 7.42, 15.37], [-5.11, 6.02, 15.36], [-2.43, 6.95, 15.37], [-2.7, 5.56, 15.36], [2.12, 0.3, 18.77], [0.25, 3.55, 18.77], [4.0, 3.55, 18.77], [0.25, 1.38, 20.19], [4.0, 1.38, 20.19], [2.13, 4.63, 20.19], [4.0, 1.38, 15.36], [3.74, -0.01, 15.36], [1.59, 1.85, 15.36], [1.32, 0.45, 15.36], [2.39, -0.48, 15.37], [2.13, 4.63, 15.37], [4.81, -0.94, 15.36], [4.54, -2.33, 15.36], [5.61, 3.24, 15.36], [5.34, 1.85, 15.36], [0.79, 4.17, 15.37], [0.52, 2.78, 15.36], [3.2, 3.7, 15.37], [2.93, 2.31, 15.36], [2.12, 6.8, 18.77], [0.25, 10.05, 18.77], [4.0, 10.05, 18.77], [0.25, 7.88, 20.19], [4.0, 7.88, 20.19], [2.13, 11.13, 20.19], [4.0, 7.88, 15.36], [3.74, 6.49, 15.36], [1.59, 8.35, 15.36], [1.32, 6.95, 15.36], [2.39, 6.02, 15.37], [2.13, 11.13, 15.37], [4.81, 5.56, 15.36], [4.54, 4.17, 15.36], [5.61, 9.74, 15.36], [5.34, 8.35, 15.36], [0.79, 10.67, 15.37], [0.52, 9.28, 15.36], [3.2, 10.2, 15.37], [2.93, 8.81, 15.36], [-5.38, 8.97, 19.42], [-1.63, 2.47, 19.42], [-3.5, 5.71, 19.42], [0.25, 5.72, 19.42], [4.0, -0.78, 19.42], [2.13, 2.46, 19.42], [0.25, 12.22, 19.42], [4.0, 5.72, 19.42], [2.13, 8.96, 19.42], [-1.62, 2.46, 1.06], [-3.51, 5.72, 1.05], [-5.38, 8.96, 1.06], [-3.52, 3.55, 2.58], [-5.38, 6.8, 2.68], [-1.63, 6.79, 2.6], [-5.39, 4.65, 4.13], [-1.62, 4.62, 4.12], [-3.5, 7.86, 4.12], [-1.64, 2.47, 5.61], [-3.46, 5.66, 5.64], [-5.51, 9.03, 5.5], [-3.44, 3.54, 7.16], [-7.37, 5.67, 8.75], [-1.72, 6.73, 7.2], [-5.31, 4.57, 8.68], [-1.58, 4.5, 8.59], [-5.5, 6.49, 7.33], [-1.62, 4.64, 12.02], [-2.96, 4.17, 12.02], [-4.04, 5.1, 12.04], [-5.38, 4.64, 12.06], [-3.23, 2.78, 12.01], [-4.57, 8.82, 12.01], [-0.82, 2.32, 12.02], [-2.16, 1.85, 12.0], [-0.01, 6.49, 12.03], [-1.35, 6.03, 12.02], [-4.84, 7.42, 12.03], [-0.55, 3.71, 12.02], [-2.43, 6.96, 12.03], [-3.77, 6.49, 12.03], [3.99, -0.79, 1.07], [2.12, 2.47, 1.06], [0.25, 5.71, 1.06], [2.12, 0.29, 2.65], [0.25, 3.56, 2.58], [4.0, 3.56, 2.62], [0.25, 1.39, 4.12], [3.96, 1.38, 4.17], [2.11, 4.62, 4.1], [4.03, -0.8, 5.63], [2.12, 2.5, 5.66], [0.24, 5.7, 5.64], [2.2, 0.59, 7.25], [0.23, 3.55, 7.15], [4.04, 3.58, 7.23], [0.28, 1.51, 8.62], [4.07, 1.4, 8.59], [1.79, 4.62, 8.81], [4.01, 1.39, 12.0], [2.67, 0.92, 12.01], [1.6, 1.85, 12.02], [0.25, 1.39, 12.01], [2.4, -0.47, 12.0], [1.06, 5.57, 12.04], [4.81, -0.94, 12.01], [3.47, -1.4, 12.01], [5.62, 3.24, 12.04], [4.28, 2.78, 12.03], [0.79, 4.17, 12.04], [5.08, 0.46, 12.0], [3.2, 3.71, 12.05], [1.86, 3.24, 12.04], [4.0, 5.72, 1.05], [2.13, 8.95, 1.07], [0.22, 12.24, 1.07], [2.12, 6.79, 2.61], [0.24, 10.05, 2.57], [3.99, 10.05, 2.56], [0.25, 7.85, 4.15], [4.0, 7.86, 4.12], [2.09, 11.14, 4.12], [3.98, 5.7, 5.63], [2.09, 8.96, 5.61], [0.24, 12.19, 5.62], [2.08, 6.75, 7.22], [0.23, 10.04, 7.16], [3.98, 10.06, 7.11], [0.23, 7.93, 8.5], [4.09, 7.99, 8.61], [2.1, 11.08, 8.53], [4.01, 7.89, 12.04], [2.67, 7.42, 12.04], [1.6, 8.35, 12.02], [0.25, 7.89, 12.02], [2.4, 6.03, 12.06], [1.06, 12.07, 12.01], [4.81, 5.57, 12.07], [3.47, 5.1, 12.07], [5.62, 9.74, 12.01], [4.28, 9.28, 12.02], [0.79, 10.67, 12.0], [5.08, 6.96, 12.05], [3.2, 10.21, 12.01], [1.86, 9.74, 12.01], [-3.52, 7.88, 1.86], [-5.39, 4.66, 1.86], [-1.63, 4.63, 1.84], [-1.65, 6.77, 4.93], [-3.52, 3.56, 4.9], [-5.34, 6.81, 5.13], [-1.62, 2.38, 7.93], [-4.28, 8.36, 7.19], [2.13, 4.63, 1.83], [0.26, 1.38, 1.85], [3.98, 1.38, 1.88], [4.0, 3.58, 4.95], [2.09, 0.24, 5.02], [0.26, 3.54, 4.89], [0.13, 5.75, 7.96], [3.89, -0.79, 7.91], [2.16, 2.59, 8.03], [2.12, 11.14, 1.83], [0.25, 7.87, 1.86], [4.01, 7.87, 1.86], [3.95, 10.06, 4.86], [2.15, 6.76, 4.95], [0.23, 10.04, 4.87], [0.3, 12.23, 7.92], [2.17, 8.91, 7.91], [-3.11, 7.48, 8.78]]}, "notes_on_the_results": {"doubts": ["For S in place of Co, with one Co vacancy, at the interface: its lowest form has an atom on another element's site, and might come apart. Such forms weren't sought systematically, so other cells may have one that was missed. In r²SCAN+rVV10, at the relaxations' settings, it lies 0.34 eV under the lowest relaxed form with none, from which its barriers would be that much lower.", "For S in place of Co, with one Co vacancy, at the interface: its route along [-101] passes a form with an atom on another element's site, and such routes weren't sought systematically.", "For S in place of Co, with one Co vacancy, at the interface: its route along [1-21] passes a form with an atom on another element's site, and such routes weren't sought systematically.", "For S in place of Co, with one Co vacancy, at the interface: in RPBE+D4, the program warns that its dispersion energy at its highest point along [-101] may not compare with other structures'.", "For S in place of Co, with one Co vacancy, at the interface: in RPBE+D4, the program warns that its dispersion energy at its highest point along [1-21] may not compare with other structures'.", "For S in place of Co, with one Co vacancy, in the perfect crystal: its route in any direction passes a form with an atom on another element's site, and such routes weren't sought systematically.", "At the interface a lone Co vacancy's lowest route passes through antisites in r²SCAN+rVV10. Those weren't sought systematically beside the guest, so the guest's barrier may be too high, and its values don't compare with that vacancy's."]}, "run_times": ["r²SCAN+rVV10 stresses of the perfect crystal, for its lattice, in the DFT code (3 atoms): 8 s on 16 vCPUs (AMD EPYC).", "search for forms and paths on the learned potential PET-MAD (191 atoms): 11,284 s on 16 vCPUs (AMD EPYC).", "r²SCAN+rVV10 relaxations of forms, paths and saddles in the DFT code, 22 runs (191 atoms): 11 to 266 s each on one H100.", "force constants on the learned potential PET-MAD, from which DFT's optimiser starts, 17 runs (191 atoms): 84 to 739 s each on 8 vCPUs (AMD EPYC, Intel Xeon).", "search for forms and paths on the learned potential PET-MAD, 21 runs (95 to 191 atoms): 3 to 3,153 s each on 8 vCPUs (AMD EPYC, Intel Xeon).", "r²SCAN+rVV10 single point, with a search for lower electronic states, in the DFT code, 10 runs (191 to 192 atoms): 33 to 86 s each on one H100.", "rev-vdW-DF2 stresses of the perfect crystal, for its lattice, in the DFT code (3 atoms): 11 s on 16 vCPUs (AMD EPYC).", "rev-vdW-DF2 single point, with a search for lower electronic states, in the DFT code, 4 runs (191 atoms): 23 to 30 s each on one H100.", "RPBE+D4 stresses of the perfect crystal, for its lattice, in the DFT code (3 atoms): 8 s on 16 vCPUs (AMD EPYC).", "RPBE+D4 single point, with a search for lower electronic states, in the DFT code, 5 runs (191 to 192 atoms): 21 to 22 s each on one H100.", "rev-vdW-DF2 single point, with a search for lower electronic states, in the DFT code (192 atoms): 20 s on one H200.", "r²SCAN+rVV10 relaxations of forms, paths and saddles in the DFT code, 9 runs (95 atoms): 83 to 694 s each on 8 vCPUs (AMD EPYC 9755).", "r²SCAN+rVV10 single point, with a search for lower electronic states, in the DFT code, 8 runs (95 to 96 atoms): 490 to 862 s each on 8 vCPUs (AMD EPYC, AMD EPYC 9755).", "rev-vdW-DF2 single point, with a search for lower electronic states, in the DFT code, 6 runs (95 to 96 atoms): 200 to 421 s each on 8 vCPUs (AMD EPYC, AMD EPYC 9755).", "RPBE+D4 single point, with a search for lower electronic states, in the DFT code, 6 runs (95 to 96 atoms): 190 to 655 s each on 8 vCPUs (AMD EPYC, AMD EPYC 9755).", "r²SCAN relaxation (95 atoms): 98 s on 8 vCPUs (AMD EPYC 9755).", "r²SCAN single point, with a search for lower electronic states, in the DFT code, 2 runs (95 to 96 atoms): 340 to 639 s each on 8 vCPUs (AMD EPYC, AMD EPYC 9755).", "r²SCAN relaxation (323 atoms): 13 s on one H100.", "r²SCAN single point, with a search for lower electronic states, in the DFT code, 2 runs (323 to 324 atoms): 81 to 94 s each on one H100."]}